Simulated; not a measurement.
{"formula": "C18H8N4O2", "space_group": "C2/m", "property": "band gap", "method": {"name": "HSE06, without phonons or spin–orbit coupling, but for the values that name the coupling", "program": "dft", "known_error": ""}, "notes": ["Coordinates of k are in the reciprocal axes of the conventional cell."], "values": {"band_gap_eV": 2.79, "gap_type": "direct", "valence_top_at": "zone-boundary point k = (0, 1, 0.5)", "conduction_bottom_at": "zone-boundary point k = (0, 1, 0.5)", "least_direct_gap_eV": 2.79, "band_gap_with_spin_orbit_eV": 2.79}, "structure": {"cell": {"a": 10.333, "b": 15.953, "c": 3.683, "beta": 93.72}, "sites": [["C", "4i", 0.1281, 0, 0.2057], ["C", "8j", 0.0611, 0.2306, 0.1012], ["C", "8j", 0.0603, 0.3729, 0.1033], ["C", "8j", 0.0618, 0.0794, 0.0989], ["C", "8j", 0.1213, 0.154, 0.1977], ["H", "8j", 0.1076, 0.4313, 0.186], ["H", "8j", 0.2133, 0.1553, 0.3565], ["O", "4i", 0.2338, 0, 0.3788], ["N", "8j", 0.1205, 0.3036, 0.2046]], "relaxed_in": "r²SCAN+rVV10", "starting_structure": "a measured one from the Crystallography Open Database"}, "ground_state": {"method": "r²SCAN+rVV10", "program": "dft", "energy_above_hull_meV_per_atom": 273, "band_gap_eV": 1.67, "magnetic_order": "none"}, "notes_on_the_results": {"notes": ["The valence bands are as high at the zone-boundary point k = (0, 0, 0.5), to within 0.01 eV.", "Spin–orbit coupling doesn't change the gap in r²SCAN on this structure, and so is taken not to change HSE06's.", "The remaining notes are on the crystal's structure and ground state.", "Its volume ends 6% smaller than in the measured structure from which it began. The calculation leaves out thermal and zero-point expansion."]}, "run_times": {"this_property": ["HSE06 single point with band energies (32 atoms, 40 k-points, bands at 4 k-points): 24 s on 16 vCPUs (AMD EPYC).", "r²SCAN single point (32 atoms, 40 k-points): 10 s on 4 vCPUs (AMD EPYC).", "r²SCAN single point (32 atoms, 144 k-points): 7 s on 16 vCPUs (AMD EPYC).", "r²SCAN single point with band energies, 2 runs (32 atoms, 40 k-points): 9 s (bands at 34 k-points) and 11 s (bands at 91 k-points) on 16 vCPUs (AMD EPYC).", "r²SCAN+SOC single point with band energies (32 atoms, 40 k-points, with a search for the band edges over many further k-points): 13 s on 16 vCPUs (AMD EPYC).", "Together these used 18 vCPU-minutes.", "Of these, the runs added for a study of the band edges with spin–orbit coupling (methods run: r²SCAN, r²SCAN+SOC) used 11 vCPU-minutes.", "A calculation may also rest on runs that weren't added for it."]}}